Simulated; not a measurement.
{"formula": "Rb3CdPb4", "space_group": "Pmmn", "property": "plasma frequency and Fermi velocity", "method": {"name": "r²SCAN", "program": "The DFT code and BoltzTraP2 26.3.1", "known_error": "In our tests on 28 metals, its plasma frequencies missed the measured ones by 13% in the median and were mostly too high, most of all in the magnets Fe and FeSn, at 1.7 and 2.6 times the measured."}, "notes": ["BoltzTraP2 interpolated the bands from 162 irreducible k-points. The sums over the Fermi surface are at 300 K, without spin–orbit coupling. The plasma frequency is Drude's, unscreened. All electrons are taken to have one mean free path λ, which isn't calculated. Correlations that make electrons heavier are left out."], "values": {"plasma_frequency_eV": 2.28, "rms_fermi_velocity_1e5_m_per_s": 5.14, "resistivity_times_mean_free_path_1e-16_ohm_m2": 55.1, "lowest_plasma_frequency_eV": 0.7, "highest_plasma_frequency_eV": 3.18, "resistivity_times_mean_free_path_along_best_axis_1e-16_ohm_m2": 36.0, "resistivity_times_mean_free_path_along_worst_axis_1e-16_ohm_m2": 353}, "structure": {"origin_choice": 2, "cell": {"a": 7.267, "b": 13.812, "c": 6.823}, "sites": [["Rb", "2a", 0.25, 0.25, 0.0471], ["Rb", "4e", 0.25, 0.0048, 0.678], ["Cd", "2b", 0.25, 0.75, 0.8041], ["Pb", "4e", 0.25, 0.6331, 0.183], ["Pb", "4f", 0.0075, 0.25, 0.5406]], "relaxed_in": "r²SCAN", "starting_structure": "a calculated one from the Alexandria database"}, "ground_state": {"method": "r²SCAN", "program": "dft", "energy_above_hull_meV_per_atom": 20, "magnetic_order": "none"}, "notes_on_the_results": {"notes": ["The plasma frequency is 3.18 eV along a, 2.23 along c and 0.70 along b, with a root mean square of 2.28. On their own k-mesh, these sums have 0.32 states per eV and atom at the Fermi level.", "The resistivity times λ is 36.0 × 10⁻¹⁶ Ω m² along a, 42.0 along c and 353 along b, with a harmonic mean of 55.1."]}, "run_times": {"this_property": ["r²SCAN single point with band energies, 5 runs (16 atoms, 64 k-points): from 17 s (bands at 30 k-points) to 72 s (bands at 320 k-points) on 16 vCPUs, summing to 3.9 min.", "BoltzTraP2, band interpolation and Boltzmann transport, 3 runs (16 atoms, 6 bands): from 2 s (30 irreducible k-points) to 2 s (162 irreducible k-points) on 4 vCPUs (AMD EPYC), summing to 6 s.", "Together these used 62 vCPU-minutes."]}}